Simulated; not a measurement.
{"formula": "TlAs2O6", "space_group": "P-31m", "property": "large polarons", "method": {"name": "r²SCAN, by Fröhlich's model and Feynman's solution of it, from the band masses, the Born charges and the vibrations at Γ", "program": "dft", "known_error": "In our tests on six simple semiconductors and halides, the electrons' coupling lay within 20% of the value that follows from measurements in five (listed by Devreese, arXiv:cond-mat/0004497) and was half of it in CuCl (whose measured phonon we took from memory), and holes, edges of d or f bands and compounds of Pb, Bi or Po weren't tested."}, "notes": ["Spin–orbit coupling is left out. Where an edge is made of the levels of Tl or As, other than s levels, it can change that carrier's mass severalfold, and the other values change with the mass.", "Masses are in electron masses, at the polar phonons' energy from each band edge, and α is the Fröhlich coupling. The model leaves out short-range forces, which can trap a carrier whatever its α.", "The remaining notes are on the crystal's structure and ground state.", "The gap in r²SCAN is typically 20 to 30% too narrow, by our tests."], "structure": {"cell": {"a": 4.868, "c": 11.154}, "sites": [["Tl", "1a", 0, 0, 0], ["Tl", "1b", 0, 0, 0.5], ["As", "4h", "1/3", "2/3", 0.2201], ["O", "6k", 0.3749, 0, 0.1227], ["O", "6k", 0.3809, 0, 0.6935]], "relaxed_in": "r²SCAN", "starting_structure": "a calculated one from the Open Quantum Materials Database"}, "values": {"electron_frohlich_coupling": 1.64, "electron_polaron_binding_meV": 77, "electron_polaron_mass_m_e": 0.4, "hole_frohlich_coupling": 3.83, "hole_polaron_binding_meV": 189, "hole_polaron_mass_m_e": 4.5, "mean_longitudinal_polar_phonon_meV": 45}, "ground_state": {"method": "r²SCAN", "program": "dft", "energy_above_hull_meV_per_atom": 0, "magnetic_order": "none"}, "notes_on_the_results": {"notes": ["ε∞ is 4.21 and ε₀ is 13.3, and 1/ε∞ − 1/ε₀, as a mean over directions, is 0.162. The longitudinal polar modes that screen most lie between 10 and 92 meV. One mean stands for them only roughly.", "Electrons, at A: the conductivity mass is 0.29, and α uses ⟨√m⟩² = 0.29. Summed over the polar modes, α is 1.64, and with a mean phonon of 46 meV the length √(ħ/2mω) is 17.1 Å. The polaron is bound by 76.7 meV, and its mass is 0.40.", "Holes, at M: the conductivity mass is 1.5, and α uses ⟨√m⟩² = 1.6. Summed over the polar modes, α is 3.83, and with a mean phonon of 47 meV the length √(ħ/2mω) is 7.1 Å. The polaron is bound by 189 meV, and its mass is 4.5. With the band's anisotropy, the coupling adds to the polaron's mass, to first order, as α = 4.70 would in a round band. By direction and band, the masses run from about 0.70 to 3.2 or more, so one mass stands for them only roughly.", "Each band within 0.12 eV of an edge is calculated out to 0.4 Å⁻¹ from it, and interpolated smoothly between the calculated directions. The conductivity mass is from the carriers' mean squared speed in those bands, by Boltzmann's weights. Their kT is set to two fifths of the phonons' energy, so that a parabolic band's current would be carried at that energy.", "For the coupling and the range of masses, a band is taken as a parabola in each direction, which understates α and the polaron's mass where it flattens further out. Where it doesn't reach the phonons' energy, the parabola is fitted where it comes nearest to that, and is rough. In the coupling, a split-off band counts by its Boltzmann factor at 300 K, or is left out if it's over 0.04 eV away and flat in some direction. A polaron's mass is the conductivity mass times the factor that Feynman's whole solution gives for the ellipsoid that best fits its band."]}, "run_times": {"this_property": ["r²SCAN DFPT Γ-point phonons, permittivity and Born charges with their ground state (18 atoms, 75 k-points, further k-points of its own for the field's response): 63 s on 16 vCPUs (AMD EPYC).", "r²SCAN single point with band energies, 2 runs (18 atoms, 48 k-points): 7 s (bands at 56 k-points) and 9 s (bands at 98 k-points) on 16 vCPUs (AMD EPYC).", "Together these used 21 vCPU-minutes."]}}